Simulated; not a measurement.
{"formula": "Li2HfO3", "space_group": "C2/c", "property": "point defect", "of": {"defect": "interstitial Li"}, "method": {"name": "r²SCAN supercell at one k-point, searched from several starting structures in PBEsol, corrected for its size, and set against HSE06's band edges", "program": "VASP 6.6.1, with our DFT code for the band edges and the permittivity, and pydefect 0.10.1 for the correction"}, "notes": ["Charges from +1 to −1 were calculated, in a supercell of 96 atoms whose images lie 10.7 Å apart. There, at one mean-value k-point, away from Γ, VASP relaxed seven defect structures with PBEsol, and then, with r²SCAN, the best at each charge that the defect held. A relaxation stops, often at its first step in the second functional, once it is predicted to gain under 4 meV more in the first or 8 meV in the second, and that gain is counted. One that runs out of steps may have up to 50 meV left. The size correction (after Kumagai and Oba) uses a static permittivity of 19 to 47 by axis.", "Only its likeliest places were calculated, so a lower one may have been missed. Only the nearest neighbours are listed, so longer bonds may be left out. HSE06 often makes so wide a gap too narrow, by a few tenths of an eV or, in the widest, by over 2 eV, so levels may lie further from one edge or both than is given, and one just inside the true gap may be missed. The edges' error also passes into the formation energies of charged states, and of those with a shallow or localised carrier.", "The remaining notes are on the crystal's structure and ground state.", "The gap in r²SCAN is typically 20 to 30% too narrow, by our tests."], "caution": "Some of these results are doubtful; see the notes after them.", "values": {"host_band_gap_eV": 6.02, "stable_charges": [1, 0], "further_charges_may_be_stable": true, "transition_levels": [{"charges": "+1/0", "above_valence_band_eV": 5.48, "below_conduction_band_eV": 0.54, "kind": "electron localised at the defect"}], "formation_energy_with_fermi_level_at_valence_band_top_eV": {"+1": -3.53, "0": 1.94}, "formation_energy_with_fermi_level_in_mid_gap_eV": -0.52, "growth_for_these_energies": {"favours_the_defect": "most", "chemical_potentials_from_elements_at_0_K_eV": {"Li": -0.15}, "in_equilibrium_with": ["elemental Hf", "solid Li₆Hf₂O₇ from the Materials Project"]}, "opposite_growth": {"chemical_potentials_from_elements_at_0_K_eV": {"Li": -2.77}, "in_equilibrium_with": ["O₂ gas at 1000 K and 1 bar", "solid HfO₂ from the Materials Project"], "adds_to_formation_energy_eV": 2.62}, "unpaired_electrons": {"+1": 0, "0": 1}, "capture_of_a_carrier": {"charge_before": 0, "captures": "hole", "zero_phonon_line_eV": 5.48, "relaxation_energy_eV": 1.36, "mean_phonon_energy_meV": 63, "huang_rhys_factor": 21.6, "classical_barrier_to_nonradiative_capture_eV": 3.13, "emission_peak_if_radiative_eV": 4.12, "emission_width_at_300_K_eV": 0.75}}, "structure": {"cell": {"a": 5.363, "b": 8.967, "c": 5.359, "beta": 112.29}, "sites": [["Li", "4e", 0, 0.2407, 0.25], ["Li", "4e", 0, 0.9249, 0.25], ["Hf", "4e", 0, 0.5913, 0.25], ["O", "4c", 0.25, 0.25, 0], ["O", "8f", 0.2298, 0.4243, 0.5135]], "relaxed_in": "r²SCAN", "starting_structure": "a calculated one from the Materials Cloud three-dimensional crystals database, as copied in the data set Massive Atomic Diversity"}, "ground_state": {"method": "r²SCAN", "program": "our DFT code", "energy_above_hull_meV_per_atom": 0, "magnetic_order": "none"}, "notes_on_the_results": {"notes": ["Aligned by the mean electrostatic potential, HSE06's valence-band top lies 0.75 eV below r²SCAN's, and its conduction-band bottom 0.30 eV above r²SCAN's, whose gap is 4.97 eV with the supercell's settings. These values leave out spin–orbit coupling, which narrows the ground state's gap by 0.02 eV. Unless it is said below, a deep level stays put while those edges move, so its depth changes by that edge's shift.", "At the level (+1/0) the electron is localised on a pair of Hf that were 3.15 Å apart. Its energy is taken from the orbital that it fills, in the distorted cell with that orbital empty, since r²SCAN would spread it out, and moves with the conduction-band bottom from r²SCAN to HSE06. It isn't known whether the defect can turn negative, since no starting structure put a second electron into the first one's distortion.", "At a charge of +1, it has 4 O at 1.75 to 2.04 Å. At a charge of 0 the defect has the localised electron. It is shared by two Hf, which close from 3.15 to 2.92 Å and hold 41% and 36% of its orbital.", "From its element at 0 K, whatever else that would form, it costs 0.15 eV less.", "At a charge of 0 the defect can capture a hole from the valence-band top, which frees 5.48 eV. The atoms then move, by 2.9 amu^½ Å in mass-weighted distance, and give 1.36 eV to phonons, so the emission peaks at 4.12 eV. Of that relaxation, 0.42 eV is the correction for the cell's size, mostly for the ions' polarisation beyond it. The motion and its forces are only those within the cell. By the forces that set off that motion, the phonons' mean energy is 63 meV, and so the Huang–Rhys factor is 22. That makes the band 0.69 eV wide at half its height in the cold, and 0.75 eV at 300 K. The two states' parabolas cross 3.1 eV up, which is the classical barrier to capture without light. Any error in HSE06's gap passes into these energies. Stiff modes rule the phonons' mean energy, so the Huang–Rhys factor is a lower bound. The hole is taken from its band's edge, though by this method it first traps itself in this crystal, by 0.77 eV, which would lower the zero-phonon line by as much. In our tests in GaN, this method's emission peaks were 0.15 to 0.9 eV too low.", "By this method an electron also traps itself in the perfect crystal, by 0.32 eV, so no more than the rest of its depth binds it to the defect.", "O₂ is taken as no richer than at 1000 K and 1 bar, and all else is at 0 K. With the Fermi level less than 3.53 eV above the valence-band top its energy is below zero, so it would form until it had pushed the Fermi level back."], "on_the_method": {"known_error": "This sort of defect wasn't checked systematically, but donors' levels deeper than 0.1 eV were 0.4 eV from measured ones on average, and anion vacancies' 0.6 eV; formation energies were 0.5 eV off for Schottky and Frenkel pairs, nearly all in halides, and a like calculation of neutral oxygen vacancies was 0.8 eV off."}}, "run_times": {"this_property": ["Our DFT code, r²SCAN single point (12 atoms, 84 k-points): 6 s on 4 vCPUs (Intel Xeon 6975P-C).", "Our DFT code, HSE06 single point with band energies (12 atoms, 60 k-points, bands at 3 k-points): 42 s on 16 vCPUs (Intel Xeon).", "Our DFT code, r²SCAN single point with band energies (12 atoms, 180 k-points, bands at 4 k-points): 26 s on 4 vCPUs (Intel Xeon 6975P-C).", "Our DFT code, r²SCAN DFPT Γ-point phonons, permittivity and Born charges with their ground state (12 atoms, 84 k-points, further k-points of its own for the field's response): 33 s on 4 vCPUs (AMD EPYC 9R45).", "pydefect, finite-size charge corrections, 11 runs: 2 to 6 s each on 4 vCPUs, summing to 33 s.", "Its runs, timed or not, include those on the perfect crystal, and any on an element, but not those behind its hull of competing phases."]}}